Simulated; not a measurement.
{"formula": "IrCu2", "space_group": "C2/m", "property": "electric field gradients and quadrupole couplings", "method": {"name": "r²SCAN", "program": "dft", "known_error": "These runs use's own PAW data, which differ from the ground state's."}, "notes": ["The gradients are for atoms at rest. Vzz is the tensor's principal value of largest size. A coupling is the size of eQVzz/h, for the isotope's tabulated quadrupole moment Q (Stone, IAEA, INDC(NDS)-0833, 2021). A site's number counts its element's sites in the structure's order.", "Spin–orbit coupling is left out, which can move the gradients at and beside Ir. In our tests it moved some heavy elements' by next to nothing, and Bi's in Bi₂Se₃ by over half."], "caution": "Some of these results are doubtful; see the notes after them.", "structure": {"cell": {"a": 8.706, "b": 2.694, "c": 7.072, "beta": 114.49}, "sites": [["Ir", "4i", 0.1607, 0, 0.072], ["Cu", "4i", 0.1708, 0, 0.5883], ["Cu", "4i", 0.4929, 0, 0.7262]], "relaxed_in": "r²SCAN", "starting_structure": "a calculated one from the Alexandria database"}, "values": {"sites": {"Ir": {"Vzz_1e21_V_per_m2": 9.27, "asymmetry": 0.83, "Vzz_axis": "along a", "isotope": "191Ir", "quadrupole_coupling_size_MHz": 183, "highest_NQR_line_MHz": 101}, "Cu1": {"Vzz_1e21_V_per_m2": 1.08, "asymmetry": 0.8, "isotope": "63Cu", "quadrupole_coupling_size_MHz": 5.73, "highest_NQR_line_MHz": 3.16}, "Cu2": {"Vzz_1e21_V_per_m2": -0.75, "asymmetry": 0.9, "isotope": "63Cu", "quadrupole_coupling_size_MHz": 3.98, "highest_NQR_line_MHz": 2.24}}}, "ground_state": {"method": "r²SCAN", "program": "dft", "energy_above_hull_meV_per_atom": 48, "magnetic_order": "none"}, "notes_on_the_results": {"notes": ["By Löwdin's projections in the DFT code, Ir's d orbitals hold 8.03 electrons, and dxy + dx²−y² − (dxz + dyz)/2 − dz² is +0.23, with z along the axis of Vzz. These counts move charge from anions to cations, so they compare only between sites with like neighbours, and to about 0.03 electron. A positive imbalance makes Vzz more positive, but uneven p orbitals, which aren't counted, often outweigh it.", "The gradient at Ir is less sure than the known error says.", "At Cu1 and Cu2, a coarser mesh of k-points may change the gradient by up to a quarter, or by 0.04 × 10²¹ V/m² where it is small.", "Where the asymmetry is near 1, Vzz's sign and axis say little."]}, "run_times": {"this_property": ["r²SCAN single point with electric field gradients (6 atoms, 5,400 k-points): 28 s on 16 vCPUs (Intel Xeon).", "r²SCAN single point with electric field gradients on a coarser k-mesh as a check (6 atoms, 2,688 k-points): 3.1 min on 4 vCPUs (Intel Xeon).", "r²SCAN single point (6 atoms, 1,296 k-points): 44 s on 4 vCPUs (AMD EPYC).", "Together these used 23 vCPU-minutes."]}}